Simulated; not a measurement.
{"formula": "C30H34O2", "space_group": "P-1", "property": "band gap under pressure", "method": {"name": "r²SCAN+rVV10, from cells of slightly less and more volume with the shape and atoms relaxed, at 0 K", "program": "dft", "known_error": "In our tests of r²SCAN on nine mostly stiff crystals without moments, the gap's dE/d ln V was on average 1.0 eV from the measured one and its dE/dP 7 meV per GPa, though a soft crystal's error per GPa can be many times that."}, "notes": ["Its molecules, chains or layers are only weakly bound to one another, so the modulus, and any slope per GPa, is rough.", "The remaining notes are on the crystal's structure and ground state.", "In a crystal of molecules, the gap in r²SCAN+rVV10 was typically 35 to 45% narrower than by G₀W₀ in our tests."], "caution": "Some of these results are doubtful; see the notes after them.", "structure": {"cell": {"a": 8.34, "b": 8.383, "c": 8.751, "alpha": 69.19, "beta": 85.93, "gamma": 76.72}, "sites": [["C", "2i", 0.0018, 0.2034, 0.0767], ["C", "2i", 0.0425, 0.8632, 0.4368], ["C", "2i", 0.083, 0.7189, 0.3675], ["C", "2i", 0.0979, 0.1249, 0.4662], ["C", "2i", 0.1382, 0.9889, 0.403], ["C", "2i", 0.1752, 0.23, 0.0476], ["C", "2i", 0.2028, 0.3666, 0.9082], ["C", "2i", 0.2038, 0.2565, 0.4329], ["C", "2i", 0.2914, 0.9744, 0.3027], ["C", "2i", 0.3106, 0.1204, 0.1497], ["C", "2i", 0.3591, 0.3999, 0.8657], ["C", "2i", 0.387, 0.5417, 0.7116], ["C", "2i", 0.3799, 0.9519, 0.7878], ["C", "2i", 0.4704, 0.1527, 0.1084], ["C", "2i", 0.4903, 0.2921, 0.9688], ["H", "2i", 0.0042, 0.9321, 0.8993], ["H", "2i", 0.0172, 0.271, 0.712], ["H", "2i", 0.0538, 0.7635, 0.8187], ["H", "2i", 0.0751, 0.7134, 0.0303], ["H", "2i", 0.097, 0.5916, 0.4653], ["H", "2i", 0.0983, 0.4497, 0.8298], ["H", "2i", 0.1968, 0.7186, 0.2988], ["H", "2i", 0.1552, 0.3758, 0.3299], ["H", "2i", 0.2107, 0.2947, 0.5386], ["H", "2i", 0.2793, 0.6494, 0.6733], ["H", "2i", 0.2792, 0.8842, 0.827], ["H", "2i", 0.3298, 0.2062, 0.4033], ["H", "2i", 0.342, 0.0819, 0.7964], ["H", "2i", 0.3872, 0.6823, 0.0603], ["H", "2i", 0.4023, 0.9713, 0.6587], ["H", "2i", 0.4155, 0.4895, 0.6122], ["H", "2i", 0.4914, 0.5946, 0.724], ["O", "2i", 0.4012, 0.8429, 0.3542]], "relaxed_in": "r²SCAN+rVV10", "starting_structure": "a measured one from the Crystallography Open Database"}, "values": {"gap_slope_with_pressure_meV_per_GPa": -91.0, "gap_slope_with_log_volume_eV": 1.06, "least_direct_gap_slope_with_log_volume_eV": 0.7, "hydrostatic_bulk_modulus_GPa": 11.6}, "ground_state": {"method": "r²SCAN+rVV10", "program": "dft", "energy_above_hull_meV_per_atom": 123, "band_gap_eV": 3.03, "magnetic_order": "none"}, "notes_on_the_results": {"notes": ["With 2% less and more volume (steps of 0.02 in ln V), and the shape and atoms relaxed, the pressure changes by +0.26 and −0.21 GPa, which is a bulk modulus of 11.6 GPa. Each 1% of volume changes a by 0.33%, b by 0.26% and c by 0.48%, and the angles too.", "The r²SCAN+rVV10 gap changes by −22 meV when squeezed and by +20 meV when stretched, so dE/d ln V is 1.06 eV and dE/dP is −91.0 meV per GPa.", "The least direct gap changes by −15 meV when squeezed and by +13 meV when stretched, so its dE/d ln V is 0.70 eV and its dE/dP is −60.0 meV per GPa.", "A slope of under 1 eV in the volume is within the method's error, so even its sign is unsure.", "The remaining notes are on the crystal's structure and ground state.", "Its volume ends 8% smaller than in the measured structure from which it began. The calculation leaves out thermal and zero-point expansion."]}, "run_times": {"this_property": ["r²SCAN+rVV10 relaxation in a fixed cell, 11 runs (66 atoms, 80 k-points): from 30 s (5 steps) to 2.1 min (10 steps) on 16 vCPUs, summing to 16 min.", "r²SCAN+rVV10 single point with band energies, 3 runs (66 atoms, 18 k-points): from 19 s to 25 s (both of those: bands at 66 k-points) on 16 vCPUs (Intel Xeon), summing to 68 s.", "Together these used 4.5 vCPU-hours."]}}